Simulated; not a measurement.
{"formula": "K3BrF6", "space_group": "P2_1/c", "property": "relaxed structure and formation energy", "method": {"name": "r²SCAN", "program": "dft", "known_error": "On oxides and halides in our tests, it missed measured formation enthalpies by 0.07 eV per atom and volumes by 1% on average. Its competing phases and elements may have used any of our builds. Put on one zero, their energies agreed within 0.13 meV per atom in nine of ten, but about one magnetic run in fifty ended in another state."}, "notes": ["The hull is built from a list of measured and predicted phases of these elements, in the same method. Most of those were relaxed by a learned potential and then loosely by DFT, which in a few left the potential's cell as it was.", "A label such as K1 counts that element's sites, in the structure's order.", "The formation energy is relative to bcc K, solid Br₂ and F₂ molecules.", "Our list of phases has no other structure of this formula, so none was compared.", "The gap of a halide in r²SCAN is typically 25 to 35% too narrow, by our tests."], "values": {"formation_energy_eV_per_atom": -2.172, "energy_above_hull_meV_per_atom": 46, "cohesive_energy_eV_per_atom": 3.09, "band_gap_eV": 3.57, "gap_is_direct": true, "least_direct_gap_eV": 3.57, "density_g_per_cm3": 2.7, "volume_Å3_per_atom": 19.17, "magnetic_order": "none", "dimensions_of_bonding": 3, "is_polar": false, "nearest_neighbours_Å": {"Br–F": 1.91, "K–F": 2.52}, "neighbours": {"K1": "8 F at 2.52 to 3.16 Å", "K2": "7 F (3 at 2.52 to 2.54, 3 at 2.91 to 2.93 and 1 at 3.36 Å) [1 more F at 3.79 Å]", "Br": "4 F (2 at 1.91 and 2 at 1.92 Å) [BrF₄ square]", "F1": "4 K (2 at 2.52, 1 at 2.53 and 1 at 2.54 Å)", "F2": "1 Br at 1.91 Å and 3 K (1 at 2.91, 1 at 2.92 and 1 at 2.93 Å)", "F3": "1 Br at 1.92 Å and 4 K at 2.72 to 3.36 Å"}, "shortest_distances_of_other_pairs_Å": {"K–K": 3.9}, "lowest_mixture_of_other_formulas": [{"formula": "KBrF4", "space_group": "I4/mcm", "share_of_atoms": 0.6, "formation_energy_eV_per_atom": -1.744, "structure_is_from": "the Materials Project"}, {"formula": "KF", "space_group": "Fm-3m", "share_of_atoms": 0.4, "formation_energy_eV_per_atom": -2.929, "structure_is_from": "the Materials Project"}], "energy_above_that_mixture_meV_per_atom": 46}, "structure": {"cell": {"a": 4.293, "b": 6.91, "c": 13.807, "beta": 110.6}, "sites": [["K", "2a", 0, 0, 0], ["K", "4e", 0.2763, 0.1562, 0.7392], ["Br", "2d", 0.5, 0, 0.5], ["F", "4e", 0.1444, 0.5087, 0.6934], ["F", "4e", 0.2863, 0.6254, 0.0833], ["F", "4e", 0.4931, 0.7585, 0.4311]], "relaxed_in": "r²SCAN", "before_relaxation": {"source": "a calculated one from the Alexandria database", "space_group": "P2_1/c", "cell": {"a": 4.246, "b": 7.207, "c": 14.014, "beta": 104.9}, "sites": [["K", "2a", 0, 0, 0], ["K", "4e", 0.3031, 0.186, 0.7483], ["Br", "2d", 0.5, 0, 0.5], ["F", "4e", 0.139, 0.5193, 0.6887], ["F", "4e", 0.2909, 0.588, 0.0985], ["F", "4e", 0.4862, 0.7492, 0.4481]]}}, "notes_on_the_results": {"notes": ["DFT reaches this structure both by itself and after a learned potential has taken the relaxation's first steps. No distortion of lower symmetry was looked for, except any that an order of spins or orbitals brings, so the crystal may be unstable against one.", "No moments survive from a start with parallel spins.", "The band gap is direct, at the zone-boundary point k = (0.5, 0, −1). Here k is in the reciprocal axes of the conventional cell."]}, "run_times": {"relaxation_and_ground_state": ["The learned potential PET-MAD, first guess at the structure, which DFT may not use (20 atoms): 18 s on 4 vCPUs (AMD EPYC).", "r²SCAN single point, 2 runs (20 atoms, 24 k-points, spin-polarised): 36 to 42 s each on 4 vCPUs (Intel Xeon).", "r²SCAN single point (20 atoms, 112 k-points): 14 s on 16 vCPUs (Intel Xeon).", "r²SCAN relaxation, 3 runs (20 atoms): from 6 s (20 k-points, 2 steps) to 18 s (24 k-points, 6 steps) on 16 vCPUs (Intel Xeon), summing to 36 s.", "r²SCAN single point with band energies, 2 runs (20 atoms, 24 k-points): 12 s (bands at 25 k-points) and 16 s (bands at 81 k-points) on 16 vCPUs (Intel Xeon).", "Together these used 27 vCPU-minutes."]}}